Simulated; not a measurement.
{"formula": "K2AgAsBr6", "space_group": "R-3", "property": "Bader charges", "method": {"name": "r²SCAN+rVV10, with Bader's analysis of the density", "program": "our DFT code", "known_error": "In our tests on over 100 crystals, our DFT code's and VASP's mean charges of an element differed by 0.01 e in the median, and by about 0.3 e at most, in perchlorates, where our DFT code's match a calculation with all the electrons."}, "notes": ["A Bader charge is not an oxidation state: in a salt it's usually smaller, and in an alloy it also counts how the atoms share the space.", "Our own script averages the atoms' charges, and gives any maximum of the density on a bond between two like atoms of a non-metal or metalloid to those atoms.", "The remaining notes are on the crystal's structure and ground state.", "r²SCAN+rVV10 puts Cu's and Ag's filled d levels too high, so such a compound's gap is typically 1 to 2 eV too narrow, and can close."], "structure": {"cell": {"a": 7.643, "c": 17.87}, "sites": [["K", "6c", 0, 0, 0.2491], ["Ag", "3a", 0, 0, 0], ["As", "3b", 0, 0, 0.5], ["Br", "18f", 0.0133, 0.4352, 0.2505]], "relaxed_in": "r²SCAN+rVV10", "starting_structure": "a calculated one from the Alexandria database"}, "values": {"mean_charges_e": {"K": 0.87, "Ag": 0.55, "As": 1.02, "Br": -0.55}, "mean_basin_volumes_Å3": {"K": 23.3, "Ag": 19.0, "As": 15.9, "Br": 36.7}}, "ground_state": {"method": "r²SCAN+rVV10", "program": "our DFT code", "energy_above_hull_meV_per_atom": 15, "magnetic_order": "none"}, "notes_on_the_results": {"notes": ["The remaining notes are on the crystal's structure and ground state.", "The crystal's relaxation began in space group R3 with 10 atoms in the primitive cell, and ended within 0.03 Å of the higher symmetry of space group R-3."]}, "run_times": {"this_property": ["Our DFT code, r²SCAN+rVV10 single point with Bader charges (10 atoms, 5×5×5 k-mesh): 43 s on 4 vCPUs (Intel Xeon)."]}}